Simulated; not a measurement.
{"material": "amorphous SiO₂/largely crystalline HfO₂ with an oxide layer of 75% Y and 25% W", "family": "dipole layers between amorphous silica and largely crystalline hafnia", "design": {"dopant": "Y", "codopant": "W", "share": 25}, "added_cations_1e14_per_cm2": {"W": 1.81, "Y": 5.44}, "method": "Learned potentials made this structure. NEP89 quenched the two films, and PET-MAD relaxed them, and then, with every mass set to 25 u, melted the middle of the stack at 5000 K, held it at 3200 K for 4.5 ps, cooled it to 1400 K in 9 ps and then to 100 K, and relaxed it. r²SCAN at 500 eV (PAW, Γ point, dipole correction) then relaxed it for up to 12 steps, towards 0.12 eV/Å. Atoms tagged 0 stayed where the potentials put them, and those tagged 2 moved as one body. The undoped stacks' and crystalline oxides' values were calculated beforehand in the DFT code, with the same PAW files. A threshold shift is the vacuum step of a blank, which is the same stack with a layer of HfO₂, less this stack's.", "check_against_measurements": "This method missed its check: for six elements, differences between mean shifts were 0.32 V off, where 0.25 was allowed and predicting no change gives 0.44. That supports a large change's direction, and not its size. The other quantities are unchecked. No measured shift was compared for W. Measured with Y alone, in other stacks: −0.14 V for 0.1 nm of its oxide, and −0.22 V for 0.7 nm (Zheng et al., IEEE Transactions on Electron Devices, 2022).", "limits": "There is no silicon channel, gate metal or fixed charge, and the layer was put at the interface by hand. The potentials have no explicit long-range electrostatics. PET-MAD's energies favour large dipoles more than r²SCAN's do, so it probably exaggerates differences between layers. The slab's free faces can set its gap. The melt's height is fixed by an assumed volume for each oxide, which the added thickness mostly repeats.", "note": "This is one small glass. Its step scatters from glass to glass by 0.6 to 1.2 V, depending on the layer, so only the mean of many is a prediction. A state's shares are as the DFT code divides it among the atoms, and another division would give other shares.", "zero_of_the_shifts": "The blank only adds HfO₂ to HfO₂, which should shift nothing, yet its vacuum step lies 0.26 ± 0.05 V from that of the stack with no layer, for an unknown cause. So the zero of these shifts is unsure by about that much, and those from the blank were mostly more negative than the measured ones.", "threshold_shift_of_all_cells_V": {"mean": -0.401, "standard_error": 0.072, "cells": 128, "mean_from_the_stack_with_no_layer": -0.137}, "r2SCAN": {"vacuum_step_hafnia_less_silica_eV": -2.108, "slab_gap_eV": 3.703, "highest_filled_state_shares": {"O": 0.95, "Si": 0.04, "Hf": 0.0, "Y": 0.0, "W": 0.0}, "lowest_empty_state_shares": {"O": 0.4, "Si": 0.0, "Hf": 0.07, "Y": 0.01, "W": 0.52}, "threshold_shift_V": 0.317, "largest_force_left_eV_per_angstrom": 0.255, "dopants": {"W": {"effective_coordination_number": 4.41, "oxygen_bond_angstrom": 1.828, "share_of_its_oxygens_on_Si": 0.1, "share_of_its_oxygens_on_Hf": 0.6}, "Y": {"effective_coordination_number": 5.47, "oxygen_bond_angstrom": 2.241, "share_of_its_oxygens_on_Si": 0.18, "share_of_its_oxygens_on_Hf": 0.75}}, "Si_O_Si_bridges": 44, "oxygens_on_one_Si": 8, "O_O_bonds": 0}, "structure_from_the_learned_potentials": {"cell_angstrom": [10.5, 10.5, 30.0], "elements": "O O Si O Si O Si O O O O Si O Si O O Si O O O O O O Si O O O O Si O O O Si Si Si O O Si O O Si O Si O O Si Si O O Si O Si Si O Si Si O O O O O O O O O O O Si O O Si Si Hf O O Hf O Hf Hf O O O O O O Hf O Hf O O O O O Hf Hf O Hf Hf O O Hf Hf O O Hf Hf Hf O O Hf O Hf O O O O O O Hf Hf O O O Hf O Hf O O O O O O O O O O O O Hf O O O Hf Hf O Y O O O O O O W O Y O O Y O Y Y O O Y O O W", "tags": "11100011000100101010111111001111011110100100110001010000101110011011010122222211221222221121222212211121121121211122221212121121112111112112112111111111111111111111111", "positions_angstrom": [[6.857, 2.667, 10.556], [3.251, 4.438, 10.559], [0.588, 6.213, 11.064], [10.055, 2.446, 9.188], [4.059, 4.326, 6.238], [10.076, 6.903, 8.03], [4.316, 5.467, 11.199], [8.342, 8.752, 17.393], [9.13, 8.247, 6.152], [6.52, 6.773, 7.993], [8.006, 0.011, 6.084], [4.199, 8.378, 10.619], [5.602, 4.932, 6.172], [1.937, 6.441, 5.93], [1.157, 7.339, 9.998], [5.473, 0.71, 6.821], [6.811, 6.835, 14.018], [7.048, 4.171, 8.225], [9.717, 6.736, 11.726], [9.766, 10.467, 7.936], [8.824, 0.145, 10.186], [5.759, 8.342, 10.244], [3.493, 9.415, 9.586], [3.353, 0.542, 9.721], [4.816, 3.027, 9.114], [1.511, 5.989, 12.347], [3.003, 5.303, 5.392], [2.064, 6.485, 7.556], [8.606, 0.038, 11.751], [5.354, 2.43, 12.754], [1.892, 3.092, 9.089], [6.624, 5.415, 14.695], [3.913, 1.186, 6.665], [8.357, 7.534, 11.547], [6.192, 3.761, 9.571], [3.879, 8.735, 12.162], [7.252, 6.771, 12.462], [9.46, 9.825, 6.446], [5.763, 5.056, 10.505], [7.665, 1.368, 8.278], [1.809, 9.397, 6.188], [8.083, 7.598, 9.952], [6.841, 5.403, 7.17], [6.835, 9.361, 8.197], [10.022, 0.632, 12.28], [0.618, 3.319, 10.049], [6.793, 7.977, 9.052], [0.389, 10.054, 5.663], [3.007, 0.001, 5.955], [4.236, 8.688, 13.727], [3.948, 2.685, 5.946], [3.353, 3.746, 9.1], [1.074, 7.456, 8.391], [0.328, 6.162, 5.626], [9.141, 1.09, 8.953], [9.542, 6.713, 6.504], [1.717, 0.91, 13.408], [3.537, 4.511, 7.719], [4.723, 0.933, 10.603], [4.607, 10.189, 14.099], [0.244, 4.874, 10.196], [3.166, 1.264, 8.11], [1.465, 8.93, 7.751], [0.801, 2.755, 11.564], [3.792, 6.833, 10.508], [2.218, 7.992, 5.426], [7.143, 0.661, 12.098], [5.958, 1.641, 11.498], [8.254, 5.712, 6.39], [2.013, 0.707, 10.695], [6.946, 0.243, 7.327], [1.048, 1.198, 11.971], [9.865, 8.853, 24.17], [2.861, 2.356, 22.601], [8.11, 4.76, 24.597], [8.113, 0.946, 23.082], [9.859, 2.358, 22.598], [4.612, 0.946, 23.085], [6.466, 7.529, 20.472], [8.15, 1.277, 20.94], [2.861, 7.604, 22.585], [1.113, 9.998, 24.602], [6.27, 0.965, 18.975], [8.116, 10.002, 24.603], [9.863, 5.076, 22.782], [6.363, 8.855, 24.174], [6.361, 10.331, 22.793], [1.114, 6.192, 23.065], [7.944, 7.759, 14.861], [4.516, 3.64, 20.636], [4.609, 10.001, 24.608], [2.838, 4.093, 18.208], [9.868, 7.604, 22.582], [2.863, 3.609, 24.183], [6.362, 3.612, 24.178], [8.11, 2.316, 24.554], [1.174, 5.452, 18.219], [9.861, 3.61, 24.18], [9.864, 10.33, 22.786], [4.891, 8.868, 20.304], [2.787, 2.662, 20.496], [5.017, 0.462, 15.806], [4.614, 2.314, 24.558], [1.121, 3.857, 20.293], [4.502, 0.012, 19.267], [1.113, 0.945, 23.08], [9.953, 2.719, 20.583], [1.16, 6.932, 20.898], [1.112, 7.556, 24.541], [9.762, 7.684, 20.399], [1.113, 4.754, 24.598], [3.046, 2.778, 16.669], [4.254, 5.41, 12.828], [4.558, 6.434, 20.93], [6.363, 5.077, 22.777], [8.115, 7.562, 24.536], [6.358, 2.357, 22.598], [2.864, 5.074, 22.784], [2.991, 7.769, 20.49], [8.113, 6.195, 23.063], [6.386, 6.504, 18.771], [4.614, 4.758, 24.599], [8.156, 6.389, 20.957], [2.862, 8.853, 24.173], [10.304, 4.071, 17.65], [1.033, 0.618, 15.26], [1.108, 2.311, 24.555], [2.896, 6.749, 18.745], [4.562, 9.711, 17.299], [3.003, 0.928, 15.754], [6.365, 7.607, 22.584], [7.94, 8.815, 20.292], [8.309, 3.726, 20.216], [9.941, 1.678, 18.841], [1.176, 1.228, 20.853], [3.016, 1.46, 18.785], [4.616, 7.561, 24.536], [10.351, 9.456, 19.525], [6.397, 2.543, 20.35], [2.862, 10.329, 22.789], [5.013, 2.452, 16.149], [4.535, 1.15, 20.96], [4.613, 6.193, 23.064], [1.148, 0.301, 18.732], [10.102, 2.217, 15.126], [8.062, 5.019, 18.473], [3.036, 8.066, 14.685], [1.242, 9.784, 16.95], [1.579, 6.326, 16.486], [1.118, 1.882, 17.0], [2.595, 9.405, 19.316], [8.512, 9.0, 12.215], [9.585, 2.431, 16.843], [8.08, 3.352, 16.795], [5.197, 3.868, 14.246], [8.923, 0.687, 16.907], [6.252, 3.769, 18.774], [2.383, 5.935, 14.199], [9.971, 6.433, 18.84], [8.329, 0.013, 19.055], [2.712, 8.253, 16.969], [6.98, 10.368, 15.412], [3.09, 4.065, 15.17], [4.643, 5.144, 19.079], [5.486, 7.747, 14.13], [9.958, 9.745, 14.958], [8.385, 9.314, 15.733]]}, "structure_after_r2SCAN": {"cell_angstrom": [10.5, 10.5, 30.0], "elements": "O O Si O Si O Si O O O O Si O Si O O Si O O O O O O Si O O O O Si O O O Si Si Si O O Si O O Si O Si O O Si Si O O Si O Si Si O Si Si O O O O O O O O O O O Si O O Si Si Hf O O Hf O Hf Hf O O O O O O Hf O Hf O O O O O Hf Hf O Hf Hf O O Hf Hf O O Hf Hf Hf O O Hf O Hf O O O O O O Hf Hf O O O Hf O Hf O O O O O O O O O O O O Hf O O O Hf Hf O Y O O O O O O W O Y O O Y O Y Y O O Y O O W", "tags": "11100011000100101010111111001111011110100100110001010000101110011011010122222211221222221121222212211121121121211122221212121121112111112112112111111111111111111111111", "positions_angstrom": [[6.789, 2.703, 10.638], [3.327, 4.423, 10.557], [0.651, 6.225, 11.031], [10.055, 2.446, 9.188], [4.059, 4.326, 6.238], [10.076, 6.903, 8.03], [4.356, 5.574, 11.024], [8.631, 9.46, 17.108], [9.13, 8.247, 6.152], [6.52, 6.773, 7.993], [8.006, 0.011, 6.084], [4.2, 8.365, 10.439], [5.602, 4.932, 6.172], [1.937, 6.441, 5.93], [1.179, 7.385, 9.992], [5.473, 0.71, 6.821], [6.994, 7.215, 14.029], [7.048, 4.171, 8.225], [9.79, 6.737, 11.708], [9.766, 10.467, 7.936], [8.836, 0.104, 10.145], [5.792, 8.336, 10.266], [3.597, 9.477, 9.447], [3.353, 0.572, 9.679], [4.834, 3.004, 9.076], [1.626, 6.007, 12.264], [3.003, 5.303, 5.392], [2.064, 6.485, 7.556], [8.633, 0.062, 11.705], [5.57, 2.381, 12.992], [1.906, 3.12, 9.052], [6.657, 5.93, 14.896], [3.913, 1.186, 6.665], [8.452, 7.56, 11.52], [6.194, 3.749, 9.552], [3.82, 8.624, 11.978], [7.4, 6.809, 12.513], [9.46, 9.825, 6.446], [5.811, 5.099, 10.413], [7.665, 1.368, 8.278], [1.809, 9.397, 6.188], [8.102, 7.615, 9.946], [6.841, 5.403, 7.17], [6.835, 9.361, 8.197], [10.012, 0.76, 12.204], [0.63, 3.352, 9.997], [6.793, 7.977, 9.052], [0.389, 10.054, 5.663], [3.007, 0.001, 5.955], [4.402, 8.957, 13.432], [3.948, 2.685, 5.946], [3.376, 3.736, 9.088], [1.074, 7.456, 8.391], [0.328, 6.162, 5.626], [9.141, 1.09, 8.953], [9.542, 6.713, 6.504], [1.878, 0.855, 13.129], [3.537, 4.511, 7.719], [4.636, 1.023, 10.704], [4.688, 10.5, 13.53], [0.273, 4.908, 10.14], [3.166, 1.264, 8.11], [1.465, 8.93, 7.751], [0.874, 2.79, 11.495], [3.804, 6.836, 10.164], [2.218, 7.992, 5.426], [7.134, 0.601, 12.016], [5.937, 1.634, 11.574], [8.254, 5.712, 6.39], [1.931, 0.668, 10.505], [6.946, 0.243, 7.327], [1.06, 1.21, 11.808], [10.492, 9.575, 23.687], [3.488, 3.078, 22.118], [8.737, 5.482, 24.114], [8.74, 1.668, 22.599], [10.486, 3.08, 22.115], [5.239, 1.668, 22.602], [7.088, 8.194, 19.988], [8.755, 1.979, 20.495], [3.488, 8.326, 22.102], [1.74, 10.72, 24.119], [6.895, 1.626, 18.525], [8.743, 10.724, 24.12], [10.49, 5.798, 22.299], [6.99, 9.577, 23.691], [6.988, 11.053, 22.31], [1.742, 6.914, 22.582], [8.207, 8.092, 14.779], [5.168, 4.351, 20.199], [5.236, 10.723, 24.124], [3.418, 4.622, 18.012], [10.495, 8.326, 22.099], [3.49, 4.331, 23.7], [6.989, 4.334, 23.695], [8.738, 3.038, 24.071], [1.715, 6.046, 18.113], [10.488, 4.332, 23.697], [10.491, 11.052, 22.303], [5.533, 9.522, 19.706], [3.446, 3.375, 19.987], [5.363, 1.064, 15.009], [5.241, 3.036, 24.075], [1.703, 4.575, 19.944], [5.148, 0.668, 18.672], [1.74, 1.667, 22.597], [10.509, 3.435, 20.102], [1.79, 7.524, 20.362], [1.74, 8.278, 24.058], [10.344, 8.356, 19.959], [1.74, 5.476, 24.115], [3.539, 3.255, 16.425], [4.429, 5.727, 12.633], [5.217, 7.117, 20.462], [6.99, 5.799, 22.294], [8.743, 8.284, 24.053], [6.985, 3.079, 22.115], [3.492, 5.796, 22.301], [3.654, 8.436, 20.028], [8.74, 6.917, 22.58], [7.019, 7.159, 18.298], [5.241, 5.48, 24.116], [8.76, 7.065, 20.503], [3.49, 9.575, 23.69], [10.87, 4.638, 17.482], [1.412, 1.08, 15.016], [1.736, 3.033, 24.072], [3.55, 7.35, 18.344], [5.021, 10.435, 16.702], [3.374, 1.597, 15.19], [6.992, 8.329, 22.101], [8.556, 9.497, 19.906], [8.862, 4.431, 19.799], [10.45, 2.283, 18.448], [1.806, 1.934, 20.364], [3.645, 2.073, 18.323], [5.243, 8.283, 24.053], [10.932, 10.109, 19.124], [6.99, 3.207, 19.882], [3.49, 11.051, 22.306], [5.454, 2.935, 15.824], [5.133, 1.834, 20.444], [5.24, 6.915, 22.58], [1.728, 0.951, 18.406], [10.811, 2.906, 14.798], [8.655, 5.672, 17.987], [3.293, 8.399, 14.488], [1.75, 10.343, 16.625], [2.019, 6.813, 16.308], [1.642, 2.408, 16.766], [3.196, 10.05, 18.896], [8.638, 9.03, 12.192], [10.154, 3.077, 16.48], [8.731, 4.101, 16.277], [5.516, 4.337, 14.015], [9.428, 1.381, 16.439], [6.861, 4.389, 18.278], [2.563, 6.309, 14.081], [10.487, 7.105, 18.412], [8.897, 0.673, 18.634], [3.199, 8.797, 16.645], [7.381, 10.867, 14.887], [3.537, 4.619, 15.01], [5.286, 5.796, 18.573], [5.764, 8.238, 13.915], [10.315, 10.095, 14.739], [8.691, 9.766, 15.385]]}, "run_times": ["melt and quench of 2 cells with the learned potential PET-MAD, 64 runs (167 atoms): 2,083 to 6,681 s each on 4 vCPUs (AMD EPYC, Intel Xeon).", "r²SCAN relaxation, 128 runs (167 atoms): 107 to 625 s each on 16 vCPUs (AMD EPYC, Intel Xeon).", "HSE06 single point, 4 runs (167 atoms): 434 to 575 s each on 16 vCPUs (AMD EPYC)."]}